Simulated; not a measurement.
{"what": "The least recoil energy that knocks HfF off a surface, as in sputtering and in the ion step of plasma atomic layer etching", "surface": "hydroxylated monoclinic HfO₂(001), with 7.6 bridging OH per nm², then modified (added HF: 8 in the cell, or 7.6 per nm²)", "kick": "It's given to the group HfF, led by its Hf, along the outward normal. All its atoms get the same velocity, whereas a real collision usually hits one. Of a recoil of the Hf alone, only 90% would be the motion of the group as a whole, so its threshold could be quite different.", "series": "Other records change the material, its ending, the modifier, its coverage, the kicked atoms or the angle.", "method": "Born–Oppenheimer molecular dynamics in plane-wave PAW DFT, with r²SCAN in VASP, a cutoff of 400 eV and no dipole correction. It has Γ alone, Gaussian smearing of 0.08 eV, whose free energy it follows, and the PAW files F, H, Hf_pv and O.", "search": "The kicked atoms are given one common velocity, and the rest start still, at 0 K. Velocity Verlet moves them on VASP's forces, with no thermostat and a time step that keeps each move under about 0.1 Å. As bonds stretch, the electrons are solved again from spin-polarised starts, and a lower state is taken. A trial near the threshold then goes back to about where that state became the lower. The energy that it still gains is added to the outward motion of the kicked atoms and their ligands. A trial ends once the leading atom has turned back, or has come clear, with whatever it carries, by 2.5 Å more than the covalent radii's sum and at least 4 Å, or by 0.8 Å less once it's over the whole slab and pulled by under 0.2 eV/Å. One that does neither in 1.6 ps or 700 steps, or that nears the slab's next image, counts as not leaving. One that is clear counts as leaving if it has energy to spare. That is its kinetic energy along the normal, less the binding that remains and the numerical drift of the total energy, of which a hot molecule, or one with atoms that weren't kicked, is charged only its rise's share. The binding comes from the slab and the fragment calculated apart, each neutral and as it stands. Kicks are tried until one that takes it off and one that doesn't lie within 6%. That assumes that a stronger kick never does less, which can fail where the atom runs into others or can take them with it. Where that seemed likely, a weaker kick was tried too.", "limits": "This is one site and one direction, and counts only the first flight. What leaves is taken to be neutral, and the electrons stay in their lowest state that was found. Their total spin is free to change, which a real flight may be too quick for, and would then cost more. There are no vibrations, which would spread the threshold, and no spin–orbit coupling, which would lower it for a heavy open-shell atom. It isn't the ion energy at which sputtering begins, since an ion passes on only part of its energy, and that has to be turned outwards.", "check_against_measurements": "Three thresholds in r²SCAN were checked against electron-beam damage. A threshold's largest part is the energy to free an atom, which was checked by 24 elements' cohesive energies, without zero-point or spin–orbit terms. In r²SCAN those are a mean of 0.36 eV (6%) off, and the differences between elements 0.51 eV (25%), of which 94% have the right sign. The three thresholds meet the marks that were set beforehand, and those differences miss theirs, of 20%. Neither check has a surface of this sort, so it's unchecked.", "slab": "Hf₃₂F₈H₂₄O₇₂, over 106 Å². The slab was cut from the bulk crystal, with 4 trilayers, of which the lowest is held. Water was split on it, at places that were sought with the learned potential PET-MAD and ranked in r²SCAN+rVV10. Its back has the same ending, which is held too. The modified layer is the lowest, in r²SCAN+rVV10 in our DFT code, of those that learned potentials proposed after 19,256 trial structures. A plasma leaves a layer that is less ordered, and often thicker. Its lattice is r²SCAN+rVV10's, from our DFT code. Its free atoms were relaxed in r²SCAN in VASP, to a largest force of 0.03 eV/Å.", "threshold_in_r²SCAN": {"eV": 9.96, "between_eV": [9.697, 10.23], "found": "as the middle of those two kicks, to within 2.7%", "the_Hf_leaves_just_above_it_as": "HfF₃(OH)(OH₂)"}, "the_kicked_atoms": {"about": "In r²SCAN, before the kick. Bonds are judged by distance, up to 1.25 times the covalent radii's sum, but none is counted between a compound's cations, and only one for an H on a non-metal. Bader's charges scatter by about 0.1 e between like atoms.", "kicked_mass_Da": 197.5, "depth_of_the_Hf_under_the_highest_atom_Å": 2.07, "bonds_to_the_rest_Å": {"Hf–O": [2.04, 2.09, 2.11, 2.19], "Hf–F": [2.04, 2.07]}, "bonds_within_the_group_Å": {"Hf–F": [2.05]}, "in_the_way": "Going straight, a kicked Hf would pass 1.85 Å from O 72. They're 2.11 Å apart at rest, and their covalent radii sum to 2.41. That atom is carried off too.", "Bader_charges_e": {"the_kicked_Hf": 2.71, "the_whole_group": 1.95, "mean_of_the_atoms_that_hold_it": {"F": -0.74, "O": -1.31}}, "the_slab's_gap_on_these_k_points_eV": 4.8}, "frozen_removal_energy": {"about": "The energy to take the kicked atoms far away with every atom frozen, theirs and the slab's, as single points on the r²SCAN structure. The slab and the free atoms are each neutral, and each the lowest that a few starting spins led to. The other methods start from r²SCAN's electronic states, and only rVV10 has long-range dispersion. Nothing relaxes, so it's more than a desorption energy.", "eV": {"r²SCAN": 21.21, "r²SCAN+rVV10": 21.65, "PBEsol": 20.87, "RPBE": 18.28, "HSE06": 21.15}, "the_methods": "agree that it costs energy", "spread_eV": 3.36, "spread_%_of_r²SCAN's": 15.9, "moments_in_r²SCAN_μB": {"free HfF": 1, "the slab that is left": 3.0}}, "trials_in_r²SCAN": [{"kick_eV": 8.242, "outcome": "the Hf turned back", "after_fs": 217, "steps_calculated": 145, "highest_rise_of_the_group's_centre_Å": 2.09, "drift_of_the_total_energy_%_of_the_kick": 5.6}, {"kick_eV": 9.697, "outcome": "HfF₃(OH) comes clear, but would fall back", "others_that_flew_clear_and_were_taken_out": ["H₂O, with 0.13 eV along the normal"], "after_fs": 971, "steps_calculated": 667, "highest_rise_of_the_group's_centre_Å": 6.33, "binding_that_remains_eV": 0.09, "spare_eV": -0.18, "drift_of_the_total_energy_%_of_the_kick": 18.6}, {"kick_eV": 10.23, "outcome": "HfF₃(OH)(OH₂) leaves", "others_that_flew_clear_and_were_taken_out": ["H₂O, with 0.14 eV along the normal"], "after_fs": 695, "steps_calculated": 465, "highest_rise_of_the_group's_centre_Å": 6.06, "binding_that_remains_eV": 0.2, "spare_eV": 0.0, "drift_of_the_total_energy_%_of_the_kick": 14.2}, {"kick_eV": 10.79, "outcome": "HfF₃(OH)(OH₂)₂ leaves", "after_fs": 543, "steps_calculated": 368, "highest_rise_of_the_group's_centre_Å": 6.21, "binding_that_remains_eV": 0.12, "spare_eV": 0.66, "drift_of_the_total_energy_%_of_the_kick": 10.6}, {"kick_eV": 17.99, "outcome": "HfF₃(OH)(OH₂)₂ leaves", "after_fs": 260, "steps_calculated": 177, "highest_rise_of_the_group's_centre_Å": 6.37, "kinetic_energy_along_the_normal_eV": 6.99, "binding_that_remains_eV": 0.14, "spare_eV": 6.55, "drift_of_the_total_energy_%_of_the_kick": 4.3}, {"kick_eV": 29.99, "outcome": "HfF₃(OH)(OH₂)₂ leaves", "after_fs": 181, "steps_calculated": 151, "highest_rise_of_the_group's_centre_Å": 6.35, "kinetic_energy_along_the_normal_eV": 13.58, "binding_that_remains_eV": 0.04, "spare_eV": 13.22, "drift_of_the_total_energy_%_of_the_kick": 2.3}], "the_slowest_flight_that_left": {"about": "In r²SCAN, after the kick of 10.23 eV. The rise, the kinetic energy and the pull are along the normal, for the centre of mass of the kicked atoms with any ligands that hung on them, less any that have broken away. Their moment is that within the PAW spheres, which hold only part of it.", "columns": ["fs", "rise_Å", "kinetic_energy_eV", "the_cell's_potential_energy_eV", "pull_back_eV_per_Å", "moment_μB"], "rows": [[17.8, 0.54, 8.01, 1.73, 5.88, 0.0], [37.3, 1.03, 5.45, 3.55, 4.54, 0.0], [59.8, 1.5, 3.58, 4.68, 3.31, 0.0], [91.3, 2.01, 1.92, 5.75, 3.79, 0.0], [139.3, 2.5, 0.66, 6.7, 0.59, 0.0], [199.3, 3.01, 0.8, 7.43, 1.23, 0.0], [263.8, 3.51, 0.34, 7.45, 0.44, 0.0], [341.8, 4.01, 0.62, 7.26, -0.19, 0.0], [411.97, 4.5, 7.46, 1.18, 0.0], [497.18, 5.01, 0.33, 7.59, -0.8, 0.0], [596.18, 5.5, 0.16, 8.2, 0.9, 0.0], [686.18, 6.01, 0.33, 7.74, 0.3, 0.0]], "hardest_pull_eV_per_Å": 5.91, "at_a_rise_of_Å": 0.5, "as_HfF₃(OH)(OH₂)_comes_clear": {"angle_from_the_normal_deg": 23, "kinetic_energy_of_its_sideways_motion_eV": 0.07, "kinetic_energy_of_its_rotation_and_vibration_eV": 0.92, "kinetic_energy_of_the_slab_eV": 2.11, "largest_move_of_an_atom_of_the_slab_Å": 2.27}}, "tests_of_the_method": {"The frozen removal energy in r²SCAN on a shifted 2×2 mesh": {"eV": 21.25, "difference_eV": 0.04, "difference_%": 0.2}}, "structure": {"about": "In Å, with atoms counted from 0.", "cell": [[10.179, 0.0, 0.0], [0.0, 10.368, 0.0], [0.0, 0.0, 25.8]], "symbols": ["H", "H", "H", "H", "O", "O", "O", "O", "H", "H", "H", "H", "O", "O", "O", "O", "O", "O", "O", "O", "Hf", "Hf", "Hf", "Hf", "Hf", "Hf", "Hf", "Hf", "O", "O", "O", "O", "O", "O", "O", "O", "O", "O", "O", "O", "Hf", "Hf", "Hf", "Hf", "O", "O", "O", "O", "O", "O", "O", "O", "Hf", "Hf", "Hf", "Hf", "O", "O", "O", "O", "O", "O", "O", "O", "Hf", "Hf", "Hf", "Hf", "O", "O", "O", "O", "O", "O", "H", "H", "H", "H", "H", "F", "F", "H", "O", "O", "O", "O", "Hf", "Hf", "Hf", "Hf", "O", "O", "O", "O", "O", "O", "O", "O", "Hf", "Hf", "Hf", "Hf", "O", "O", "O", "O", "O", "O", "O", "O", "Hf", "Hf", "Hf", "Hf", "O", "O", "O", "O", "O", "O", "H", "H", "H", "H", "H", "F", "F", "H", "F", "H", "H", "F", "F", "F", "H", "H"], "positions": [[8.379, 7.145, 2.0], [3.289, 7.146, 2.0], [3.292, 1.962, 2.0], [8.381, 1.962, 2.001], [8.919, 6.507, 2.472], [3.829, 6.508, 2.472], [8.92, 1.324, 2.473], [3.831, 1.323, 2.473], [0.564, 5.377, 2.64], [0.565, 0.193, 2.641], [5.654, 0.192, 2.641], [5.653, 5.374, 2.643], [9.429, 9.07, 2.774], [4.34, 9.07, 2.774], [9.429, 3.885, 2.775], [4.339, 3.886, 2.775], [1.187, 5.975, 3.099], [6.277, 0.791, 3.099], [1.188, 0.791, 3.1], [6.276, 5.973, 3.1], [2.993, 4.966, 3.691], [8.083, 4.966, 3.691], [2.994, 10.15, 3.691], [8.083, 10.15, 3.691], [10.158, 7.59, 3.924], [5.069, 7.59, 3.924], [10.158, 2.406, 3.924], [5.069, 2.406, 3.925], [1.733, 8.621, 4.218], [6.823, 8.621, 4.218], [6.823, 3.437, 4.218], [1.733, 3.438, 4.218], [3.592, 6.409, 5.028], [8.681, 6.409, 5.028], [3.591, 1.225, 5.029], [8.681, 1.225, 5.029], [4.038, 9.074, 5.29], [9.124, 3.891, 5.298], [0.798, 6.858, 5.861], [5.887, 1.68, 5.852], [7.557, 7.96, 6.187], [7.555, 2.778, 6.191], [4.711, 5.385, 6.651], [4.714, 0.205, 6.64], [6.426, 4.302, 6.902], [1.348, 9.504, 6.872], [8.222, 6.511, 7.612], [8.224, 1.33, 7.605], [3.64, 9.019, 7.82], [8.722, 3.833, 7.841], [0.325, 5.982, 8.561], [5.422, 0.811, 8.55], [2.08, 10.134, 8.782], [2.071, 4.935, 8.813], [9.386, 7.576, 9.208], [9.384, 2.392, 9.23], [0.995, 8.518, 9.396], [6.07, 3.347, 9.461], [2.704, 6.456, 10.232], [2.72, 1.265, 10.221], [8.337, 9.144, 10.363], [8.337, 3.95, 10.397], [10.055, 7.052, 11.16], [10.074, 1.825, 11.176], [6.751, 7.97, 11.401], [6.751, 2.776, 11.449], [8.961, 0.21, 11.751], [3.874, 5.42, 11.77], [5.768, 4.577, 11.732], [0.672, 8.186, 13.594], [7.311, 6.366, 12.689], [0.66, 2.771, 13.61], [8.074, 8.958, 12.772], [3.079, 3.727, 12.841], [7.77, 9.066, 13.681], [2.728, 3.762, 13.741], [6.271, 5.184, 12.334], [0.433, 1.836, 13.818], [7.411, 6.573, 13.626], [10.852, -0.588, 11.512], [-0.577, 5.898, 13.653], [0.059, 7.424, 13.728], [-1.051, 9.074, 5.29], [4.034, 3.891, 5.298], [-4.292, 6.858, 5.861], [0.798, 1.68, 5.853], [2.467, 7.96, 6.187], [2.466, 2.778, 6.191], [-0.378, 5.385, 6.652], [-0.376, 0.205, 6.64], [1.336, 4.302, 6.902], [-3.742, 9.505, 6.872], [3.132, 6.511, 7.611], [3.134, 1.33, 7.605], [-1.45, 9.019, 7.82], [3.633, 3.833, 7.841], [-4.765, 5.982, 8.561], [0.332, 0.811, 8.55], [-3.009, 10.134, 8.782], [-3.018, 4.935, 8.813], [4.297, 7.576, 9.207], [4.294, 2.392, 9.23], [-4.094, 8.518, 9.395], [0.98, 3.347, 9.462], [-2.386, 6.456, 10.232], [-2.369, 1.265, 10.221], [3.247, 9.143, 10.363], [3.247, 3.95, 10.397], [4.965, 7.052, 11.16], [4.985, 1.825, 11.176], [1.662, 7.97, 11.401], [1.662, 2.776, 11.449], [3.872, 0.21, 11.751], [-1.215, 5.42, 11.77], [0.678, 4.577, 11.732], [-4.417, 8.186, 13.594], [2.222, 6.365, 12.688], [-4.43, 2.771, 13.61], [2.984, 8.958, 12.772], [-2.011, 3.727, 12.841], [2.681, 9.066, 13.681], [-2.362, 3.762, 13.741], [1.182, 5.184, 12.334], [2.321, 6.573, 13.626], [-4.899, 9.024, 13.747], [5.762, -0.588, 11.512], [-5.667, 5.898, 13.653], [-5.03, 7.424, 13.728], [7.461, 1.214, 12.692], [0.19, 9.024, 13.747], [-5.299, 3.201, 13.489], [9.775, 0.36, 13.623], [2.372, 1.214, 12.692], [4.685, 0.36, 13.623], [-0.209, 3.202, 13.489], [-4.657, 1.836, 13.818]], "held_atoms": [0, 1, 2, 3, 4, 5, 6, 7, 8, 9, 10, 11, 12, 13, 14, 15, 16, 17, 18, 19, 20, 21, 22, 23, 24, 25, 26, 27, 28, 29, 30, 31, 32, 33, 34, 35], "kicked_atoms": [66, 131], "direction_of_the_kick": [0, 0, 1], "moves_of_over_0.2_Å_by_the_end_of_the_trial_at_10.23_eV": {"O 56": [-0.17, 0.19, 0.15], "O 60": [-0.14, -0.27, 0.23], "O 62": [0.11, -0.18, 0.04], "Hf 66": [1.6, 0.21, 6.36], "O 68": [-0.07, -0.28, 0.4], "O 69": [0.23, -1.02, 4.18], "O 70": [0.34, 0.19, 0.2], "O 71": [-0.91, -0.89, 2.7], "O 72": [1.38, 3.21, 6.02], "O 73": [-0.21, 0.07, 0.09], "H 74": [1.18, 3.87, 5.35], "H 75": [0.44, -0.35, 0.02], "H 76": [-0.24, -0.54, 0.64], "H 77": [-0.89, 0.82, 3.04], "H 78": [0.41, 0.15, 0.2], "F 79": [0.68, 0.04, 7.96], "F 80": [0.11, -0.2, 0.15], "H 81": [-0.04, -0.62, 3.89], "Hf 98": [-0.05, -0.07, 0.22], "Hf 110": [0.04, -0.16, -0.21], "O 114": [0.04, -0.11, 0.31], "O 116": [0.2, 0.22, 0.07], "O 117": [0.69, -1.01, -0.28], "O 118": [-0.82, 0.42, -0.28], "O 119": [0.16, -0.2, -0.08], "H 120": [-0.74, 0.53, -0.28], "H 121": [1.23, -0.91, -1.11], "H 122": [-0.1, -0.27, 0.49], "H 123": [0.12, 0.27, 0.06], "H 127": [0.27, 0.02, 0.18], "F 128": [1.89, -2.14, 4.64], "H 129": [0.58, -1.18, 4.71], "H 130": [1.98, -0.96, 0.58], "F 131": [2.22, -0.02, 3.19], "F 132": [0.07, 0.19, 0.04], "F 133": [-0.07, -0.23, -0.14], "H 134": [0.4, -1.01, 2.01], "H 135": [0.19, -0.67, -0.16]}}, "run_times": ["r²SCAN relaxation in VASP (136 atoms): 645 s on 32 vCPUs (AMD EPYC).", "single point in VASP (r²SCAN), 9 runs (124 to 136 atoms): 73 to 1,075 s each on 32 vCPUs (AMD EPYC, Intel Xeon).", "single points of a free atom or molecule in VASP, in several spin states (r²SCAN), 6 runs (2 to 12 atoms): 153 to 595 s each on 16 vCPUs (AMD EPYC, Intel Xeon).", "a leg of a r²SCAN trajectory in VASP, 23 runs (136 atoms): 362 to 4,798 s each on 32 vCPUs (AMD EPYC, Intel Xeon).", "single points in VASP (r²SCAN, r²SCAN+rVV10, PBEsol, RPBE), 2 runs (134 to 136 atoms): 199 to 693 s each on 32 vCPUs (Intel Xeon).", "single points of a free atom or molecule in VASP, in several spin states (r²SCAN, r²SCAN+rVV10, PBEsol, RPBE) (2 atoms): 199 s on 16 vCPUs (AMD EPYC).", "r²SCAN single point in VASP, with Bader's charges by critic2 (136 atoms): 131 s on 32 vCPUs (Intel Xeon).", "single points in VASP (r²SCAN, HSE06), 2 runs (134 to 136 atoms): 983 to 2,072 s each on 32 vCPUs (AMD EPYC).", "single points of a free atom or molecule in VASP, in several spin states (r²SCAN, HSE06) (2 atoms): 174 s on 16 vCPUs (Intel Xeon)."]}